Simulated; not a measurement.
{"formula": "Sr4Cu3Ga", "space_group": "Pmm2", "property": "relaxed structure and formation energy", "method": {"name": "r²SCAN", "program": "dft", "known_error": "On alloys and other crystals with few anions or none in our tests, it missed measured formation enthalpies by 0.05 eV per atom and volumes by 1.5% on average. Its competing phases and elements may have used any of our builds. Put on one zero, their energies agreed within 0.13 meV per atom in nine of ten, but about one magnetic run in fifty ended in another state."}, "notes": ["A learned potential took the relaxation's first steps, and DFT finished it. No distortion of lower symmetry was looked for, except any that an order of spins or orbitals brings, so the crystal may be unstable against one.", "The hull is built from a list of measured and predicted phases of these elements, in the same method. Most of those were relaxed by a learned potential and then loosely by DFT, which in a few left the potential's cell as it was.", "In our tests the cohesive energies of 22 transition metals missed by 0.4 eV per atom on average, and a compound carries its elements' errors in proportion.", "The states at the Fermi level are averaged over about 0.1 eV.", "A label such as Sr1 counts that element's sites, in the structure's order.", "The formation energy is relative to fcc Sr (ferromagnetic in r²SCAN, unlike the real metal; the moments lower that metal by about 8 meV per Sr atom), fcc Cu and α-Ga.", "Our list of phases has no other structure of this formula, so none was compared."], "structure": {"cell": {"a": 4.473, "b": 4.574, "c": 11.337}, "sites": [["Sr", "1a", 0, 0, 0], ["Sr", "1b", 0, 0.5, 0.498], ["Sr", "1c", 0.5, 0, 0.7117], ["Sr", "1d", 0.5, 0.5, 0.2187], ["Cu", "1a", 0, 0, 0.3106], ["Cu", "1b", 0, 0.5, 0.8115], ["Cu", "1c", 0.5, 0, 0.4076], ["Ga", "1d", 0.5, 0.5, 0.9088]], "relaxed_in": "r²SCAN", "before_relaxation": {"source": "a calculated one from the Alexandria database", "space_group": "Pmm2", "cell": {"a": 4.434, "b": 4.53, "c": 11.735}, "sites": [["Sr", "1a", 0, 0, 0], ["Sr", "1b", 0, 0.5, 0.4943], ["Sr", "1c", 0.5, 0, 0.7114], ["Sr", "1d", 0.5, 0.5, 0.2187], ["Cu", "1a", 0, 0, 0.3047], ["Cu", "1b", 0, 0.5, 0.8047], ["Cu", "1c", 0.5, 0, 0.4103], ["Ga", "1d", 0.5, 0.5, 0.9101]]}}, "values": {"formation_energy_eV_per_atom": -0.129, "energy_above_hull_meV_per_atom": 55, "cohesive_energy_eV_per_atom": 2.84, "band_gap_eV": 0.0, "states_at_fermi_level_per_eV_per_atom": 0.73, "unenhanced_sommerfeld_coefficient_mJ_per_K2_per_mol_of_atoms": 1.72, "density_g_per_cm3": 4.37, "volume_Å3_per_atom": 28.99, "magnetic_order": "none", "dimensions_of_bonding": 3, "is_polar": true, "nearest_neighbours_Å": {"Cu–Cu": 2.49, "Cu–Ga": 2.49, "Sr–Cu": 3.12, "Sr–Ga": 3.2}, "neighbours": {"Sr1": "3 Cu (2 at 3.13 and 1 at 3.52 Å), 4 Ga at 3.36 Å and 6 Sr (2 at 3.96 and 4 at 4.05 Å)", "Sr2": "7 Cu (2 at 3.12, 4 at 3.36 and 1 at 3.55 Å) and 6 Sr (2 at 3.88 and 4 at 4.01 Å)", "Sr3": "2 Ga at 3.20 Å, 5 Cu (4 at 3.39 and 1 at 3.45 Å) and 6 Sr (2 at 3.96 and 4 at 4.01 Å)", "Sr4": "6 Cu (2 at 3.13 and 4 at 3.36 Å), 1 Ga at 3.51 Å and 6 Sr (2 at 3.88 and 4 at 4.05 Å)", "Cu1 and Cu3": "2 Cu at 2.49 Å (128° apart) and 7 Sr at 3.12 to 3.52 Å", "Cu2": "2 Ga at 2.49 Å (127° apart) and 7 Sr (2 at 3.13, 4 at 3.39 and 1 at 3.55 Å)", "Ga": "2 Cu at 2.49 Å (127° apart) and 7 Sr (2 at 3.20, 4 at 3.36 and 1 at 3.51 Å)"}, "lowest_mixture_of_other_formulas": [{"formula": "SrCu", "space_group": "P6_3/mmc", "share_of_atoms": 0.717, "formation_energy_eV_per_atom": -0.076, "structure_is_from": "the Materials Project"}, {"formula": "Sr8Ga7", "space_group": "P2_13", "share_of_atoms": 0.25, "formation_energy_eV_per_atom": -0.481, "structure_is_from": "the Materials Project"}, {"formula": "SrCu2Ga", "space_group": "R-3m", "share_of_atoms": 0.033, "formation_energy_eV_per_atom": -0.279, "structure_is_from": "the Materials Project"}], "energy_above_that_mixture_meV_per_atom": 55}, "notes_on_the_results": {"notes": ["The relaxed crystal is itself among the listed phases, one from Alexandria.", "No lower state came from starting with parallel or opposed spins. The relaxation ended with a net 0.20 μB in its cell of 8 atoms, which counts as only a trace, so the final run had no spin."]}, "run_times": {"relaxation_and_ground_state": ["The learned potential PET-MAD, first guess at the structure, which DFT may not use (8 atoms): 14 s on 4 vCPUs (AMD EPYC).", "r²SCAN single point, 13 runs (8 atoms): from 13 s (128 k-points, light settings) to 55 s (128 k-points, spin-polarised, light settings) on 4 vCPUs (AMD EPYC), summing to 8.0 min.", "r²SCAN relaxation (8 atoms, 160 k-points, spin-polarised, 5 steps): 36 s on 16 vCPUs (AMD EPYC).", "r²SCAN single point with band energies (8 atoms, 196 k-points, bands at 186 k-points): 16 s on 16 vCPUs (AMD EPYC).", "Together these used 47 vCPU-minutes."]}}